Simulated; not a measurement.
{"formula": "Ce3Pd3Bi4", "space_group": "I-43d", "property": "relaxed structure and ground state", "method": {"name": "optB86b-vdW", "program": "VASP 6.6.1", "in_general": "The crystal is relaxed with density functional theory in VASP, a plane-wave PAW code, using optB86b-vdW, a nonlocal van der Waals functional, with spin. DFT starts from a learned potential's guess (PET-MAD or PET-OMat) where that lies near the starting structure, and from the starting structure too where the guess goes far. A few collinear magnetic orders are tried wherever a moment survives, and the relaxation keeps the starting symmetry unless such an order lowers it. All this is at 0 K, for perfectly ordered crystals, without zero-point energy, spin–orbit coupling or a Hubbard U. VASP gives the energies, forces and stresses, and our own optimiser moves the atoms and the cell, with the stress corrected for the finite cutoff.", "caveats": ["Spin–orbit coupling, which is left out, may narrow or close this gap. In our tests on 266 insulators with bismuth, pooled over methods from PBE and r²SCAN to hybrids and G₀W₀, it took 0.45 eV off the gap in the median, and up to 1.7."]}, "notes": ["Ce's 4f electrons are in the valence. Functionals often place such levels poorly, and we haven't tested optB86b-vdW on them."], "values": {"volume_Å3_per_atom": 24.82, "density_g_per_cm3": 10.54, "formation_energy_eV_per_atom": -0.787, "band_gap_eV": 0.21, "least_direct_gap_eV": 0.25, "magnetic_order": "none"}, "structure": {"cell": {"a": 9.976}, "sites": [["Ce", "12a", 0.375, 0, 0.25], ["Pd", "12b", 0.875, 0, 0.25], ["Bi", "16c", 0.087, 0.087, 0.087]], "relaxed_in": "optB86b-vdW", "starting_structure": "a calculated one from the Materials Project", "before_relaxation": {"space_group": "I-43d", "cell": {"a": 10.017}, "sites": [["Ce", "12a", 0.375, 0, 0.25], ["Pd", "12b", 0.875, 0, 0.25], ["Bi", "16c", 0.0849, 0.0849, 0.0849]]}}, "notes_on_the_results": {"notes": ["Relaxed Ce₃Pd₃Bi₄: space group I-43d, 20 atoms in the primitive cell, 24.82 Å³ per atom, 10.54 g/cm³", "Neighbours: Ce has 4 Pd at 3.05 Å and 8 Bi (4 at 3.41 and 4 at 3.49 Å). Pd has 4 Bi at 2.81 Å and 4 Ce at 3.05 Å. Bi has 3 Pd at 2.81 Å and 6 Ce (3 at 3.41 and 3 at 3.49 Å). The shortest Bi–Bi distance is 3.69 Å.", "Formation energy: −0.787 eV per atom, from fcc Ce (space group Fm-3m), fcc Pd (space group Fm-3m, ferromagnetic in optB86b-vdW, unlike the real metal) and rhombohedral Bi (space group R-3m).", "Magnetism: no moments survive from a start with parallel spins.", "Band gap (optB86b-vdW): 0.21 eV, indirect, from H to a point near k = (0.19, 0, 0). The least direct gap is 0.25 eV, at a point near k = (0.86, 0, 0). Spin–orbit coupling, which is left out, may narrow or close this gap. In our tests on 266 insulators with bismuth, pooled over methods from PBE and r²SCAN to hybrids and G₀W₀, it took 0.45 eV off the gap in the median, and up to 1.7. Here k is in the reciprocal axes of the conventional cell."]}, "run_times": {"this_calculation": ["VASP, optB86b-vdW single point, 2 runs (20 atoms): 8.6 min (4×4×4 k-mesh) and 23 min (3×3×3 k-mesh, spin-polarised, light settings) on 32 vCPUs.", "The learned potential PET-OMat, finite-difference Hessian to precondition DFT's relaxation (20 atoms): 13 s on 4 vCPUs (AMD EPYC).", "VASP, optB86b-vdW relaxation (20 atoms, 3×3×3 k-mesh, 3 steps): 9.1 min on 32 vCPUs (AMD EPYC).", "VASP, optB86b-vdW single point with band energies (20 atoms, 4×4×4 k-mesh, bands at 49 k-points): 10 min on 32 vCPUs (AMD EPYC).", "Together these used 27 vCPU-hours."]}}